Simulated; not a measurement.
{"formula": "TaRh3Zn2", "space_group": "P4/mmm", "property": "Bader charges", "method": {"name": "r²SCAN, with Bader's analysis of the density", "program": "our DFT code", "known_error": "In our tests on over 100 crystals, our DFT code's and VASP's mean charges of an element differed by 0.01 e in the median, and by about 0.3 e at most, in perchlorates, where our DFT code's match a calculation with all the electrons."}, "notes": ["Sites are numbered by element in the order of the structure's list, and are given only where an element's atoms differ by 0.05 e or more.", "A Bader charge is not an oxidation state: in a salt it's usually smaller, and in an alloy it also counts how the atoms share the space.", "Our own script averages the atoms' charges, and gives any maximum of the density on a bond between two like atoms of a non-metal or metalloid to those atoms.", "Electrons between the atoms, as in an electride, count as an atom's unless the density has a maximum there.", "The values leave out spin–orbit coupling."], "caution": "The crystal's structure or ground state is in some doubt; see the notes after the results.", "structure": {"cell": {"a": 3.136, "c": 8.734}, "sites": [["Ta", "1a", 0, 0, 0], ["Rh", "1d", 0.5, 0.5, 0.5], ["Rh", "2h", 0.5, 0.5, 0.1678], ["Zn", "2g", 0, 0, 0.3446]], "relaxed_in": "r²SCAN", "starting_structure": "a calculated one from the Alexandria database"}, "values": {"mean_charges_e": {"Ta": 1.53, "Rh": -0.77, "Zn": 0.39}, "charges_of_unlike_sites_e": {"Rh1": -0.53, "Rh2": -0.89}, "mean_basin_volumes_Å3": {"Ta": 12.3, "Rh": 17.0, "Zn": 11.2}}, "ground_state": {"method": "r²SCAN", "program": "our DFT code", "energy_above_hull_meV_per_atom": 77, "magnetic_order": "none"}, "notes_on_the_results": {"notes": ["The remaining notes are on the crystal's structure and ground state.", "Another structure of this formula, one from Alexandria in space group Cmmm, lies 70 meV per atom below the crystal."]}, "run_times": {"this_property": ["Our DFT code, r²SCAN single point with Bader charges (6 atoms, 968 k-points): 34 s on 4 vCPUs (Intel Xeon)."]}}